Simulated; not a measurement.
{"material": "amorphous Sc₀.₉Sr₀.₁O₁.₄₅ on GaN", "family": "amorphous insulators on GaN and silicon carbide", "design": {"channel": "GaN", "host": "Sc", "guest": "Sr", "share": 0.1, "nitrogen": 0}, "what": "one periodic stack of amorphous Sc₀.₉Sr₀.₁O₁.₄₅ and GaN(0001), with two interfaces", "formula": "Ga120Sc42Sr5H18N120O77", "method": "Quenched from the melt with the learned potential PET-MAD, and partly relaxed in r²SCAN with the channel's inner planes held. The barriers use this stack's line-up, HSE06 edges for the channel, and dielectric-dependent PBE0 edges for the vibrating glass. The channel is two mirrored halves, whose backs are capped with hydrogen and face each other across a gap.", "check_against_measurements": {"summary": "Barriers for holes were compared with 18 photoemission values from three groups, mostly of simple oxides on GaN. A change of insulator within one group's values was 0.63 eV off, against 1.03 eV for predicting no change, but among the metal oxides alone it was hardly better than predicting no change. Barriers for electrons failed the same check (1.6 eV off, no better than no change), and oxynitrides, the interface's own dipole and the other properties are unchecked.", "properties": {"barrier for holes": {"bar": "missed, with an error in a change of 0.63 eV, where 0.5 was allowed and predicting no change gives 1.03", "least_change_taken_as_resolved": "0.65 eV"}}, "failed": {"barrier for electrons": "an error in a change of 1.63 eV, against a bar of 0.50 and 1.60 for predicting no change"}}, "known_limit": "Against 12 measured cases on GaN and SiC, ten of this method's conduction edges were within about 0.8 eV, as often high as low. MgO's was about 3 eV too low, and that of an oxide of Al and Ti 1.5 eV too high. So a change in the barrier for electrons between insulators was no better than predicting none.", "caveats": ["By our own rule, a cell is partly crystallised if its cations' strongest Bragg peak is over half a perfect crystal's. Glassy ones have 0.15 to 0.4 of it, and some lie between.", "The hybrid's gaps of these glasses can miss those of real films by about 2 eV either way. Silica's is 9.9 eV against a measured 8.9 (Afanas'ev and Stesmans, 2000), and MgO's barriers on GaN are 2.3 eV for holes and 0.1 for electrons, against a measured 1.2 and 2.8 (Supardan and colleagues, 2019)."], "quench_ps": 13.8, "partly_crystallised": false, "strongest_bragg_peak_of_the_cations": 0.403, "barriers_ev": {"electrons": 1.738, "holes": 1.021}, "r2scan_gap_at_one_k_point_ev": 2.15, "largest_force_left_ev_angstrom": 0.223, "structure_from_learned_potential": {"lattice_angstrom": [[9.567, 5.524, 0.0], [-9.567, 5.524, 0.0], [0.0, 0.0, 47.807]], "sites_fractional": [["Ga", 0.0018, 0.5023, 0.5856], ["Ga", 0.1674, 0.8347, 0.5877], ["Ga", 0.0028, 0.0004, 0.588], ["Ga", 0.1677, 0.3338, 0.5855], ["Ga", 0.3345, 0.6685, 0.5875], ["Ga", 0.3347, 0.1662, 0.5868], ["Ga", 0.5012, 0.5012, 0.5853], ["Ga", 0.6678, 0.8358, 0.5858], ["Ga", 0.5027, 0.0021, 0.5878], ["Ga", 0.6665, 0.3325, 0.5877], ["Ga", 0.8357, 0.6708, 0.5859], ["Ga", 0.8334, 0.169, 0.5864], ["N", 0.1681, 0.6691, 0.5735], ["N", 0.3349, 0.9997, 0.574], ["N", 0.1679, 0.166, 0.5735], ["N", 0.3341, 0.5022, 0.5732], ["N", 0.5011, 0.8357, 0.5736], ["N", 0.5013, 0.3331, 0.5735], ["N", 0.6676, 0.6688, 0.573], ["N", 0.8365, 0.0027, 0.5738], ["N", 0.6672, 0.1674, 0.5734], ["N", 0.8329, 0.5011, 0.5737], ["N", 0.0027, 0.8355, 0.5734], ["N", 0.0008, 0.3345, 0.5732], ["Ga", 0.1671, 0.6675, 0.5327], ["Ga", 0.3336, 0.9997, 0.5329], ["Ga", 0.1667, 0.166, 0.5327], ["Ga", 0.3334, 0.5007, 0.5324], ["Ga", 0.4999, 0.8338, 0.5327], ["Ga", 0.5003, 0.3329, 0.5326], ["Ga", 0.667, 0.6671, 0.5322], ["Ga", 0.8342, 0.0005, 0.5328], ["Ga", 0.6664, 0.1665, 0.5327], ["Ga", 0.833, 0.4999, 0.5327], ["Ga", 0.0008, 0.8339, 0.5326], ["Ga", 0.9999, 0.3334, 0.5323], ["N", 0.0, 0.5, 0.5192], ["N", 0.1667, 0.8333, 0.5192], ["N", 0.0, 0.0, 0.5192], ["N", 0.1667, 0.3333, 0.5192], ["N", 0.3333, 0.6667, 0.5192], ["N", 0.3333, 0.1667, 0.5192], ["N", 0.5, 0.5, 0.5192], ["N", 0.6667, 0.8333, 0.5192], ["N", 0.5, 0.0, 0.5192], ["N", 0.6667, 0.3333, 0.5192], ["N", 0.8333, 0.6667, 0.5192], ["N", 0.8333, 0.1667, 0.5192], ["Ga", 0.0, 0.5, 0.4782], ["Ga", 0.1667, 0.8333, 0.4782], ["Ga", 0.0, 0.0, 0.4782], ["Ga", 0.1667, 0.3333, 0.4782], ["Ga", 0.3333, 0.6667, 0.4782], ["Ga", 0.3333, 0.1667, 0.4782], ["Ga", 0.5, 0.5, 0.4782], ["Ga", 0.6667, 0.8333, 0.4782], ["Ga", 0.5, 0.0, 0.4782], ["Ga", 0.6667, 0.3333, 0.4782], ["Ga", 0.8333, 0.6667, 0.4782], ["Ga", 0.8333, 0.1667, 0.4782], ["N", 0.1667, 0.6667, 0.4648], ["N", 0.3333, 1.0, 0.4648], ["N", 0.1667, 0.1667, 0.4648], ["N", 0.3333, 0.5, 0.4648], ["N", 0.5, 0.8333, 0.4648], ["N", 0.5, 0.3333, 0.4648], ["N", 0.6667, 0.6667, 0.4648], ["N", 0.8333, 1.0, 0.4648], ["N", 0.6667, 0.1667, 0.4648], ["N", 0.8333, 0.5, 0.4648], ["N", 0.0, 0.8333, 0.4648], ["N", 1.0, 0.3333, 0.4648], ["Ga", 0.1667, 0.6667, 0.4239], ["Ga", 0.3333, 1.0, 0.4239], ["Ga", 0.1667, 0.1667, 0.4239], ["Ga", 0.3333, 0.5, 0.4239], ["Ga", 0.5, 0.8333, 0.4239], ["Ga", 0.5, 0.3333, 0.4239], ["Ga", 0.6667, 0.6667, 0.4239], ["Ga", 0.8333, 1.0, 0.4239], ["Ga", 0.6667, 0.1667, 0.4239], ["Ga", 0.8333, 0.5, 0.4239], ["Ga", 0.0, 0.8333, 0.4239], ["Ga", 1.0, 0.3333, 0.4239], ["N", 0.0, 0.5, 0.4105], ["N", 0.1667, 0.8333, 0.4105], ["N", 0.0, 0.0, 0.4105], ["N", 0.1667, 0.3333, 0.4105], ["N", 0.3333, 0.6667, 0.4105], ["N", 0.3333, 0.1667, 0.4105], ["N", 0.5, 0.5, 0.4105], ["N", 0.6667, 0.8333, 0.4105], ["N", 0.5, 0.0, 0.4105], ["N", 0.6667, 0.3333, 0.4105], ["N", 0.8333, 0.6667, 0.4105], ["N", 0.8333, 0.1667, 0.4105], ["Ga", 0.0, 0.5, 0.3696], ["Ga", 0.1667, 0.8333, 0.3696], ["Ga", 0.0, 0.0, 0.3696], ["Ga", 0.1667, 0.3333, 0.3696], ["Ga", 0.3333, 0.6667, 0.3696], ["Ga", 0.3333, 0.1667, 0.3696], ["Ga", 0.5, 0.5, 0.3696], ["Ga", 0.6667, 0.8333, 0.3696], ["Ga", 0.5, 0.0, 0.3696], ["Ga", 0.6667, 0.3333, 0.3696], ["Ga", 0.8333, 0.6667, 0.3696], ["Ga", 0.8333, 0.1667, 0.3696], ["N", 0.1667, 0.6667, 0.3562], ["N", 0.3333, 1.0, 0.3562], ["N", 0.1667, 0.1667, 0.3562], ["N", 0.3333, 0.5, 0.3562], ["N", 0.5, 0.8333, 0.3562], ["N", 0.5, 0.3333, 0.3562], ["N", 0.6667, 0.6667, 0.3562], ["N", 0.8333, 1.0, 0.3562], ["N", 0.6667, 0.1667, 0.3562], ["N", 0.8333, 0.5, 0.3562], ["N", 0.0, 0.8333, 0.3562], ["N", 1.0, 0.3333, 0.3562], ["H", 0.3333, 1.0, 0.3349], ["H", 0.1667, 0.1667, 0.3349], ["H", 0.3333, 0.5, 0.3349], ["H", 0.5, 0.8333, 0.3349], ["H", 0.6667, 0.6667, 0.3349], ["H", 0.6667, 0.1667, 0.3349], ["H", 0.8333, 0.5, 0.3349], ["H", 0.0, 0.8333, 0.3349], ["H", 1.0, 0.3333, 0.3349], ["Ga", 0.0049, 0.5056, 0.0003], ["Ga", 0.1687, 0.838, 0.9976], ["Ga", 0.003, 0.0037, 0.0007], ["Ga", 0.1693, 0.3381, 0.0002], ["Ga", 0.3377, 0.6718, 0.0001], ["Ga", 0.3367, 0.1698, 0.9992], ["Ga", 0.5028, 0.5035, 0.9994], ["Ga", 0.6699, 0.8371, 0.0011], ["Ga", 0.5019, 0.0046, 0.9997], ["Ga", 0.6715, 0.3395, 0.0003], ["Ga", 0.8365, 0.6716, 0.0003], ["Ga", 0.8378, 0.174, 0.0001], ["N", 0.1713, 0.6732, 0.0126], ["N", 0.3341, 0.0032, 0.0128], ["N", 0.1703, 0.1712, 0.0129], ["N", 0.3366, 0.5035, 0.0132], ["N", 0.5039, 0.838, 0.0137], ["N", 0.5019, 0.3368, 0.0131], ["N", 0.6684, 0.6691, 0.0132], ["N", 0.8361, 0.0047, 0.0134], ["N", 0.6695, 0.1714, 0.013], ["N", 0.838, 0.5061, 0.0137], ["N", 0.0023, 0.837, 0.0134], ["N", 0.0046, 0.339, 0.0139], ["Ga", 0.1674, 0.6681, 0.0538], ["Ga", 0.3331, 0.0001, 0.0538], ["Ga", 0.1676, 0.1674, 0.0541], ["Ga", 0.3339, 0.5005, 0.0541], ["Ga", 0.5004, 0.834, 0.0543], ["Ga", 0.5, 0.3336, 0.054], ["Ga", 0.6669, 0.6667, 0.0543], ["Ga", 0.8339, 0.0007, 0.0543], ["Ga", 0.6669, 0.1671, 0.054], ["Ga", 0.8341, 0.5008, 0.0544], ["Ga", 0.0007, 0.8336, 0.0541], ["Ga", 0.0008, 0.3341, 0.0545], ["N", 0.0, 0.5, 0.0677], ["N", 0.1667, 0.8333, 0.0677], ["N", 0.0, 0.0, 0.0677], ["N", 0.1667, 0.3333, 0.0677], ["N", 0.3333, 0.6667, 0.0677], ["N", 0.3333, 0.1667, 0.0677], ["N", 0.5, 0.5, 0.0677], ["N", 0.6667, 0.8333, 0.0677], ["N", 0.5, 0.0, 0.0677], ["N", 0.6667, 0.3333, 0.0677], ["N", 0.8333, 0.6667, 0.0677], ["N", 0.8333, 0.1667, 0.0677], ["Ga", 0.0, 0.5, 0.1087], ["Ga", 0.1667, 0.8333, 0.1087], ["Ga", 0.0, 0.0, 0.1087], ["Ga", 0.1667, 0.3333, 0.1087], ["Ga", 0.3333, 0.6667, 0.1087], ["Ga", 0.3333, 0.1667, 0.1087], ["Ga", 0.5, 0.5, 0.1087], ["Ga", 0.6667, 0.8333, 0.1087], ["Ga", 0.5, 0.0, 0.1087], ["Ga", 0.6667, 0.3333, 0.1087], ["Ga", 0.8333, 0.6667, 0.1087], ["Ga", 0.8333, 0.1667, 0.1087], ["N", 0.1667, 0.6667, 0.122], ["N", 0.3333, 1.0, 0.122], ["N", 0.1667, 0.1667, 0.122], ["N", 0.3333, 0.5, 0.122], ["N", 0.5, 0.8333, 0.122], ["N", 0.5, 0.3333, 0.122], ["N", 0.6667, 0.6667, 0.122], ["N", 0.8333, 1.0, 0.122], ["N", 0.6667, 0.1667, 0.122], ["N", 0.8333, 0.5, 0.122], ["N", 0.0, 0.8333, 0.122], ["N", 1.0, 0.3333, 0.122], ["Ga", 0.1667, 0.6667, 0.163], ["Ga", 0.3333, 1.0, 0.163], ["Ga", 0.1667, 0.1667, 0.163], ["Ga", 0.3333, 0.5, 0.163], ["Ga", 0.5, 0.8333, 0.163], ["Ga", 0.5, 0.3333, 0.163], ["Ga", 0.6667, 0.6667, 0.163], ["Ga", 0.8333, 1.0, 0.163], ["Ga", 0.6667, 0.1667, 0.163], ["Ga", 0.8333, 0.5, 0.163], ["Ga", 0.0, 0.8333, 0.163], ["Ga", 1.0, 0.3333, 0.163], ["N", 0.0, 0.5, 0.1764], ["N", 0.1667, 0.8333, 0.1764], ["N", 0.0, 0.0, 0.1764], ["N", 0.1667, 0.3333, 0.1764], ["N", 0.3333, 0.6667, 0.1764], ["N", 0.3333, 0.1667, 0.1764], ["N", 0.5, 0.5, 0.1764], ["N", 0.6667, 0.8333, 0.1764], ["N", 0.5, 0.0, 0.1764], ["N", 0.6667, 0.3333, 0.1764], ["N", 0.8333, 0.6667, 0.1764], ["N", 0.8333, 0.1667, 0.1764], ["Ga", 0.0, 0.5, 0.2173], ["Ga", 0.1667, 0.8333, 0.2173], ["Ga", 0.0, 0.0, 0.2173], ["Ga", 0.1667, 0.3333, 0.2173], ["Ga", 0.3333, 0.6667, 0.2173], ["Ga", 0.3333, 0.1667, 0.2173], ["Ga", 0.5, 0.5, 0.2173], ["Ga", 0.6667, 0.8333, 0.2173], ["Ga", 0.5, 0.0, 0.2173], ["Ga", 0.6667, 0.3333, 0.2173], ["Ga", 0.8333, 0.6667, 0.2173], ["Ga", 0.8333, 0.1667, 0.2173], ["N", 0.1667, 0.6667, 0.2307], ["N", 0.3333, 1.0, 0.2307], ["N", 0.1667, 0.1667, 0.2307], ["N", 0.3333, 0.5, 0.2307], ["N", 0.5, 0.8333, 0.2307], ["N", 0.5, 0.3333, 0.2307], ["N", 0.6667, 0.6667, 0.2307], ["N", 0.8333, 1.0, 0.2307], ["N", 0.6667, 0.1667, 0.2307], ["N", 0.8333, 0.5, 0.2307], ["N", 0.0, 0.8333, 0.2307], ["N", 1.0, 0.3333, 0.2307], ["H", 0.3333, 1.0, 0.252], ["H", 0.1667, 0.1667, 0.252], ["H", 0.3333, 0.5, 0.252], ["H", 0.5, 0.8333, 0.252], ["H", 0.6667, 0.6667, 0.252], ["H", 0.6667, 0.1667, 0.252], ["H", 0.8333, 0.5, 0.252], ["H", 0.0, 0.8333, 0.252], ["H", 1.0, 0.3333, 0.252], ["Sc", 0.0181, 0.3375, 0.6463], ["O", 0.1681, 0.4128, 0.7277], ["O", 0.3319, 0.4869, 0.8632], ["O", 0.1245, 0.6904, 0.7751], ["Sc", 0.5029, 0.8328, 0.6504], ["O", 0.6869, 0.0084, 0.9151], ["O", 0.6073, 0.4622, 0.8574], ["O", 0.8635, 0.1854, 0.962], ["O", 0.5909, 0.0311, 0.8642], ["O", 0.6628, 0.5072, 0.9139], ["Sc", 0.678, 0.1807, 0.8963], ["Sc", 0.1696, 0.6661, 0.6504], ["O", 0.5254, 0.205, 0.9098], ["O", 0.9958, 0.4967, 0.9618], ["Sc", 0.5128, 0.8506, 0.9419], ["O", 0.1803, 0.4881, 0.9096], ["Sc", 0.491, 0.7763, 0.7378], ["O", 0.17, 0.3307, 0.6243], ["Sc", 0.8343, 0.507, 0.6453], ["O", 0.6783, 0.3674, 0.9623], ["O", 0.5107, 0.0135, 0.627], ["O", 0.3209, 0.3529, 0.6821], ["O", 0.5183, 0.6589, 0.9091], ["Sc", 0.3244, 0.5221, 0.6971], ["O", 0.9654, 0.0783, 0.7327], ["Sc", 0.8501, 0.5142, 0.9398], ["O", 0.7003, 0.8661, 0.7312], ["O", 0.8494, 0.6965, 0.726], ["O", 0.6921, 0.7073, 0.8189], ["O", 0.1767, 0.3467, 0.9605], ["Sc", 0.3045, 0.891, 0.7077], ["O", 0.8347, 0.8551, 0.674], ["Sc", 0.8367, 0.5298, 0.7059], ["O", 0.4144, 0.2117, 0.7342], ["Sc", 0.7744, 0.4715, 0.8775], ["Sc", 0.3199, 0.8708, 0.7725], ["O", 0.3405, 0.1822, 0.9598], ["O", 0.7932, 0.9446, 0.8593], ["O", 0.1889, 0.9705, 0.6784], ["Sc", 0.6723, 0.1774, 0.6541], ["O", 0.992, 0.9855, 0.6266], ["O", 0.8321, 0.6734, 0.625], ["O", 0.9604, 0.1843, 0.6768], ["Sc", 0.0014, 0.8395, 0.9361], ["O", 0.3953, 0.9606, 0.8068], ["O", 0.3361, 0.6875, 0.6255], ["Sc", 0.861, 0.9489, 0.7627], ["O", 0.4112, 0.8249, 0.9063], ["O", 0.9373, 0.839, 0.7816], ["O", 0.5249, 0.6855, 0.6737], ["Sc", 0.0109, 0.8459, 0.6549], ["O", 0.5177, 0.4539, 0.783], ["Sc", 0.6547, 0.6578, 0.6458], ["O", 0.0113, 0.902, 0.8531], ["O", 0.0458, 0.1924, 0.8593], ["Sc", 0.0397, 0.7539, 0.8693], ["O", 0.5049, 0.1283, 0.6806], ["Sc", 0.175, 0.3324, 0.8845], ["Sc", 0.6969, 0.7086, 0.7049], ["Sc", 0.9814, 0.3544, 0.7071], ["O", 0.305, 0.6986, 0.7173], ["O", 0.4592, 0.7621, 0.8515], ["O", 0.9037, 0.5957, 0.8489], ["O", 0.836, 0.679, 0.9606], ["Sc", 0.3378, 0.5113, 0.9395], ["Sr", 0.1892, 0.1416, 0.7131], ["Sc", 0.3418, 0.0155, 0.6496], ["O", 0.4993, 0.587, 0.7257], ["O", 0.6782, 0.8408, 0.9613], ["O", 0.1677, 0.8419, 0.6269], ["O", 0.8394, 0.1743, 0.6257], ["Sc", 0.5741, 0.1876, 0.7212], ["O", 0.1453, 0.4912, 0.6733], ["Sc", 0.9742, 0.0115, 0.8814], ["Sr", 0.3328, 0.9831, 0.9253], ["Sc", 0.9981, 0.3496, 0.9369], ["O", 0.6774, 0.3983, 0.7295], ["O", 0.9591, 0.6742, 0.9083], ["O", 0.3382, 0.1691, 0.6259], ["Sc", 0.8405, 0.0195, 0.9401], ["O", 0.6682, 0.836, 0.625], ["O", 0.782, 0.2002, 0.7203], ["Sc", 0.3372, 0.3356, 0.6427], ["O", 0.4679, 0.9603, 0.7358], ["Sc", 0.4963, 0.4889, 0.8842], ["O", 0.1511, 0.8445, 0.9598], ["O", 0.9942, 0.5248, 0.7271], ["Sc", 0.6178, 0.8766, 0.8803], ["O", 0.5016, 0.499, 0.6242], ["O", 0.1305, 0.0087, 0.9108], ["O", 0.2274, 0.7742, 0.8641], ["Sc", 0.6795, 0.6794, 0.9355], ["O", 0.3356, 0.3429, 0.9121], ["Sc", 0.8602, 0.876, 0.8231], ["O", 0.4914, 0.9897, 0.9618], ["O", 0.3369, 0.8357, 0.669], ["Sc", 0.175, 0.5776, 0.7482], ["Sc", 0.3078, 0.6604, 0.882], ["O", 0.8394, 0.3668, 0.6737], ["O", 0.9973, 0.6643, 0.6696], ["Sc", 0.0083, 0.7553, 0.7547], ["Sc", 0.8419, 0.0062, 0.6469], ["O", 0.3789, 0.712, 0.7717], ["Sr", 0.8316, 0.1609, 0.8359], ["O", 0.6767, 0.0009, 0.6703], ["O", 0.3608, 0.6732, 0.9616], ["O", 0.8485, 0.3665, 0.9144], ["Sc", 0.5125, 0.4148, 0.7446], ["O", 0.8362, 0.8586, 0.9153], ["O", 0.007, 0.0112, 0.9614], ["O", 0.0149, 0.1819, 0.9156], ["O", 0.5062, 0.5104, 0.9597], ["O", 0.6827, 0.3307, 0.6261], ["Sc", 0.41, 0.9121, 0.8445], ["Sc", 0.5172, 0.3314, 0.9382], ["Sr", 0.4538, 0.6005, 0.8129], ["O", 0.7104, 0.5616, 0.6759], ["O", 0.1902, 0.8982, 0.7393], ["O", 0.7582, 0.3015, 0.8622], ["Sc", 0.172, 0.169, 0.9388], ["Sc", 0.8083, 0.0488, 0.7069], ["O", 0.839, 0.0161, 0.7984], ["Sr", 0.7194, 0.5151, 0.8122], ["O", 0.006, 0.5034, 0.6248]]}, "structure_after_r2scan": {"lattice_angstrom": [[9.567, 5.524, 0.0], [-9.567, 5.524, 0.0], [0.0, 0.0, 47.807]], "sites_fractional": [["Ga", 0.9992, 0.4999, 0.5861], ["Ga", 0.1648, 0.833, 0.5883], ["Ga", 0.0, 0.9987, 0.5887], ["Ga", 0.1662, 0.3323, 0.5856], ["Ga", 0.3321, 0.6671, 0.5878], ["Ga", 0.3324, 0.1639, 0.5873], ["Ga", 0.499, 0.4991, 0.5855], ["Ga", 0.6652, 0.8342, 0.5862], ["Ga", 0.4999, 0.0003, 0.5883], ["Ga", 0.6648, 0.3306, 0.5878], ["Ga", 0.8335, 0.669, 0.5864], ["Ga", 0.8314, 0.1668, 0.5871], ["N", 0.1654, 0.6675, 0.5738], ["N", 0.3328, 0.9981, 0.5743], ["N", 0.1657, 0.1641, 0.5738], ["N", 0.3324, 0.5011, 0.5733], ["N", 0.4988, 0.8343, 0.5738], ["N", 0.4991, 0.3311, 0.5737], ["N", 0.666, 0.6675, 0.5733], ["N", 0.8342, 0.0009, 0.5741], ["N", 0.6653, 0.1653, 0.5738], ["N", 0.8314, 0.4997, 0.5739], ["N", 0.0005, 0.8342, 0.5738], ["N", 0.9988, 0.3326, 0.5735], ["Ga", 0.1668, 0.6674, 0.5329], ["Ga", 0.3334, 0.9995, 0.5332], ["Ga", 0.1664, 0.1657, 0.5329], ["Ga", 0.3332, 0.5007, 0.5325], ["Ga", 0.4997, 0.8338, 0.5329], ["Ga", 0.5, 0.3326, 0.5328], ["Ga", 0.6669, 0.6671, 0.5324], ["Ga", 0.834, 0.0004, 0.533], ["Ga", 0.6662, 0.1662, 0.5329], ["Ga", 0.8328, 0.4998, 0.5328], ["Ga", 0.0006, 0.8339, 0.5329], ["Ga", 0.9996, 0.3331, 0.5325], ["N", 0.0, 0.5, 0.5192], ["N", 0.1667, 0.8333, 0.5192], ["N", 0.0, 0.0, 0.5192], ["N", 0.1667, 0.3333, 0.5192], ["N", 0.3333, 0.6667, 0.5192], ["N", 0.3333, 0.1667, 0.5192], ["N", 0.5, 0.5, 0.5192], ["N", 0.6667, 0.8333, 0.5192], ["N", 0.5, 0.0, 0.5192], ["N", 0.6667, 0.3333, 0.5192], ["N", 0.8333, 0.6667, 0.5192], ["N", 0.8333, 0.1667, 0.5192], ["Ga", 0.0, 0.5, 0.4782], ["Ga", 0.1667, 0.8333, 0.4782], ["Ga", 0.0, 0.0, 0.4782], ["Ga", 0.1667, 0.3333, 0.4782], ["Ga", 0.3333, 0.6667, 0.4782], ["Ga", 0.3333, 0.1667, 0.4782], ["Ga", 0.5, 0.5, 0.4782], ["Ga", 0.6667, 0.8333, 0.4782], ["Ga", 0.5, 0.0, 0.4782], ["Ga", 0.6667, 0.3333, 0.4782], ["Ga", 0.8333, 0.6667, 0.4782], ["Ga", 0.8333, 0.1667, 0.4782], ["N", 0.1667, 0.6667, 0.4648], ["N", 0.3333, 1.0, 0.4648], ["N", 0.1667, 0.1667, 0.4648], ["N", 0.3333, 0.5, 0.4648], ["N", 0.5, 0.8333, 0.4648], ["N", 0.5, 0.3333, 0.4648], ["N", 0.6667, 0.6667, 0.4648], ["N", 0.8333, 1.0, 0.4648], ["N", 0.6667, 0.1667, 0.4648], ["N", 0.8333, 0.5, 0.4648], ["N", 0.0, 0.8333, 0.4648], ["N", 1.0, 0.3333, 0.4648], ["Ga", 0.1667, 0.6667, 0.4239], ["Ga", 0.3333, 1.0, 0.4239], ["Ga", 0.1667, 0.1667, 0.4239], ["Ga", 0.3333, 0.5, 0.4239], ["Ga", 0.5, 0.8333, 0.4239], ["Ga", 0.5, 0.3333, 0.4239], ["Ga", 0.6667, 0.6667, 0.4239], ["Ga", 0.8333, 1.0, 0.4239], ["Ga", 0.6667, 0.1667, 0.4239], ["Ga", 0.8333, 0.5, 0.4239], ["Ga", 0.0, 0.8333, 0.4239], ["Ga", 1.0, 0.3333, 0.4239], ["N", 0.0, 0.5, 0.4105], ["N", 0.1667, 0.8333, 0.4105], ["N", 0.0, 0.0, 0.4105], ["N", 0.1667, 0.3333, 0.4105], ["N", 0.3333, 0.6667, 0.4105], ["N", 0.3333, 0.1667, 0.4105], ["N", 0.5, 0.5, 0.4105], ["N", 0.6667, 0.8333, 0.4105], ["N", 0.5, 0.0, 0.4105], ["N", 0.6667, 0.3333, 0.4105], ["N", 0.8333, 0.6667, 0.4105], ["N", 0.8333, 0.1667, 0.4105], ["Ga", 0.0, 0.5, 0.3696], ["Ga", 0.1667, 0.8333, 0.3696], ["Ga", 0.0, 0.0, 0.3696], ["Ga", 0.1667, 0.3333, 0.3696], ["Ga", 0.3333, 0.6667, 0.3696], ["Ga", 0.3333, 0.1667, 0.3696], ["Ga", 0.5, 0.5, 0.3696], ["Ga", 0.6667, 0.8333, 0.3696], ["Ga", 0.5, 0.0, 0.3696], ["Ga", 0.6667, 0.3333, 0.3696], ["Ga", 0.8333, 0.6667, 0.3696], ["Ga", 0.8333, 0.1667, 0.3696], ["N", 0.1667, 0.6667, 0.3562], ["N", 0.3333, 1.0, 0.3562], ["N", 0.1667, 0.1667, 0.3562], ["N", 0.3333, 0.5, 0.3562], ["N", 0.5, 0.8333, 0.3562], ["N", 0.5, 0.3333, 0.3562], ["N", 0.6667, 0.6667, 0.3562], ["N", 0.8333, 1.0, 0.3562], ["N", 0.6667, 0.1667, 0.3562], ["N", 0.8333, 0.5, 0.3562], ["N", 0.0, 0.8333, 0.3562], ["N", 1.0, 0.3333, 0.3562], ["H", 0.3333, 1.0, 0.3349], ["H", 0.1667, 0.1667, 0.3349], ["H", 0.3333, 0.5, 0.3349], ["H", 0.5, 0.8333, 0.3349], ["H", 0.6667, 0.6667, 0.3349], ["H", 0.6667, 0.1667, 0.3349], ["H", 0.8333, 0.5, 0.3349], ["H", 0.0, 0.8333, 0.3349], ["H", 1.0, 0.3333, 0.3349], ["Ga", 0.0027, 0.5015, 0.0], ["Ga", 0.1673, 0.8349, 0.9979], ["Ga", 0.0012, 0.0, 0.0007], ["Ga", 0.1676, 0.3344, 0.9998], ["Ga", 0.3356, 0.6671, 0.9999], ["Ga", 0.3352, 0.1667, 0.9989], ["Ga", 0.501, 0.4998, 0.9988], ["Ga", 0.6676, 0.8327, 0.0009], ["Ga", 0.4995, 0.0002, 0.9993], ["Ga", 0.6688, 0.3361, 0.9999], ["Ga", 0.8345, 0.6677, 0.0001], ["Ga", 0.8358, 0.1699, 0.9999], ["N", 0.1696, 0.6693, 0.0125], ["N", 0.3332, 0.0008, 0.0128], ["N", 0.1687, 0.1679, 0.0128], ["N", 0.3351, 0.4995, 0.0131], ["N", 0.5018, 0.8341, 0.0136], ["N", 0.5, 0.3339, 0.0129], ["N", 0.6666, 0.6652, 0.0131], ["N", 0.8342, 0.001, 0.0133], ["N", 0.6676, 0.168, 0.0126], ["N", 0.8362, 0.5024, 0.0135], ["N", 0.0004, 0.8335, 0.0134], ["N", 0.0029, 0.3352, 0.0136], ["Ga", 0.1672, 0.6675, 0.0536], ["Ga", 0.333, 1.0, 0.0537], ["Ga", 0.1674, 0.1671, 0.0539], ["Ga", 0.3337, 0.4999, 0.0539], ["Ga", 0.5001, 0.8336, 0.0542], ["Ga", 0.4997, 0.3334, 0.0538], ["Ga", 0.6665, 0.666, 0.0541], ["Ga", 0.8335, 0.0003, 0.0542], ["Ga", 0.6666, 0.1667, 0.0538], ["Ga", 0.8338, 0.5004, 0.0542], ["Ga", 0.0003, 0.8332, 0.054], ["Ga", 0.0006, 0.3337, 0.0542], ["N", 0.0, 0.5, 0.0677], ["N", 0.1667, 0.8333, 0.0677], ["N", 0.0, 0.0, 0.0677], ["N", 0.1667, 0.3333, 0.0677], ["N", 0.3333, 0.6667, 0.0677], ["N", 0.3333, 0.1667, 0.0677], ["N", 0.5, 0.5, 0.0677], ["N", 0.6667, 0.8333, 0.0677], ["N", 0.5, 0.0, 0.0677], ["N", 0.6667, 0.3333, 0.0677], ["N", 0.8333, 0.6667, 0.0677], ["N", 0.8333, 0.1667, 0.0677], ["Ga", 0.0, 0.5, 0.1087], ["Ga", 0.1667, 0.8333, 0.1087], ["Ga", 0.0, 0.0, 0.1087], ["Ga", 0.1667, 0.3333, 0.1087], ["Ga", 0.3333, 0.6667, 0.1087], ["Ga", 0.3333, 0.1667, 0.1087], ["Ga", 0.5, 0.5, 0.1087], ["Ga", 0.6667, 0.8333, 0.1087], ["Ga", 0.5, 0.0, 0.1087], ["Ga", 0.6667, 0.3333, 0.1087], ["Ga", 0.8333, 0.6667, 0.1087], ["Ga", 0.8333, 0.1667, 0.1087], ["N", 0.1667, 0.6667, 0.122], ["N", 0.3333, 1.0, 0.122], ["N", 0.1667, 0.1667, 0.122], ["N", 0.3333, 0.5, 0.122], ["N", 0.5, 0.8333, 0.122], ["N", 0.5, 0.3333, 0.122], ["N", 0.6667, 0.6667, 0.122], ["N", 0.8333, 1.0, 0.122], ["N", 0.6667, 0.1667, 0.122], ["N", 0.8333, 0.5, 0.122], ["N", 0.0, 0.8333, 0.122], ["N", 1.0, 0.3333, 0.122], ["Ga", 0.1667, 0.6667, 0.163], ["Ga", 0.3333, 1.0, 0.163], ["Ga", 0.1667, 0.1667, 0.163], ["Ga", 0.3333, 0.5, 0.163], ["Ga", 0.5, 0.8333, 0.163], ["Ga", 0.5, 0.3333, 0.163], ["Ga", 0.6667, 0.6667, 0.163], ["Ga", 0.8333, 1.0, 0.163], ["Ga", 0.6667, 0.1667, 0.163], ["Ga", 0.8333, 0.5, 0.163], ["Ga", 0.0, 0.8333, 0.163], ["Ga", 1.0, 0.3333, 0.163], ["N", 0.0, 0.5, 0.1764], ["N", 0.1667, 0.8333, 0.1764], ["N", 0.0, 0.0, 0.1764], ["N", 0.1667, 0.3333, 0.1764], ["N", 0.3333, 0.6667, 0.1764], ["N", 0.3333, 0.1667, 0.1764], ["N", 0.5, 0.5, 0.1764], ["N", 0.6667, 0.8333, 0.1764], ["N", 0.5, 0.0, 0.1764], ["N", 0.6667, 0.3333, 0.1764], ["N", 0.8333, 0.6667, 0.1764], ["N", 0.8333, 0.1667, 0.1764], ["Ga", 0.0, 0.5, 0.2173], ["Ga", 0.1667, 0.8333, 0.2173], ["Ga", 0.0, 0.0, 0.2173], ["Ga", 0.1667, 0.3333, 0.2173], ["Ga", 0.3333, 0.6667, 0.2173], ["Ga", 0.3333, 0.1667, 0.2173], ["Ga", 0.5, 0.5, 0.2173], ["Ga", 0.6667, 0.8333, 0.2173], ["Ga", 0.5, 0.0, 0.2173], ["Ga", 0.6667, 0.3333, 0.2173], ["Ga", 0.8333, 0.6667, 0.2173], ["Ga", 0.8333, 0.1667, 0.2173], ["N", 0.1667, 0.6667, 0.2307], ["N", 0.3333, 1.0, 0.2307], ["N", 0.1667, 0.1667, 0.2307], ["N", 0.3333, 0.5, 0.2307], ["N", 0.5, 0.8333, 0.2307], ["N", 0.5, 0.3333, 0.2307], ["N", 0.6667, 0.6667, 0.2307], ["N", 0.8333, 1.0, 0.2307], ["N", 0.6667, 0.1667, 0.2307], ["N", 0.8333, 0.5, 0.2307], ["N", 0.0, 0.8333, 0.2307], ["N", 1.0, 0.3333, 0.2307], ["H", 0.3333, 1.0, 0.252], ["H", 0.1667, 0.1667, 0.252], ["H", 0.3333, 0.5, 0.252], ["H", 0.5, 0.8333, 0.252], ["H", 0.6667, 0.6667, 0.252], ["H", 0.6667, 0.1667, 0.252], ["H", 0.8333, 0.5, 0.252], ["H", 0.0, 0.8333, 0.252], ["H", 1.0, 0.3333, 0.252], ["Sc", 0.016, 0.33, 0.6467], ["O", 0.1416, 0.3944, 0.7277], ["O", 0.3224, 0.4738, 0.862], ["O", 0.0994, 0.6581, 0.7784], ["Sc", 0.4934, 0.8277, 0.6513], ["O", 0.676, 0.9852, 0.9148], ["O", 0.5743, 0.3924, 0.8592], ["O", 0.8587, 0.1744, 0.9618], ["O", 0.5712, 0.0104, 0.865], ["O", 0.659, 0.4985, 0.9126], ["Sc", 0.6735, 0.1564, 0.897], ["Sc", 0.161, 0.6606, 0.6503], ["O", 0.5274, 0.1925, 0.9103], ["O", 0.9902, 0.4865, 0.9617], ["Sc", 0.5062, 0.8374, 0.9417], ["O", 0.1721, 0.4721, 0.9091], ["Sc", 0.465, 0.7673, 0.7374], ["O", 0.1679, 0.3277, 0.6245], ["Sc", 0.8274, 0.5021, 0.646], ["O", 0.6709, 0.3617, 0.9621], ["O", 0.5029, 0.0079, 0.6276], ["O", 0.3011, 0.3421, 0.6818], ["O", 0.5155, 0.6514, 0.9084], ["Sc", 0.3028, 0.5083, 0.6976], ["O", 0.9393, 0.0405, 0.736], ["Sc", 0.8447, 0.504, 0.9395], ["O", 0.6732, 0.8489, 0.7312], ["O", 0.8161, 0.6778, 0.728], ["O", 0.6411, 0.6555, 0.8359], ["O", 0.1738, 0.3385, 0.9602], ["Sc", 0.2614, 0.8619, 0.709], ["O", 0.8225, 0.8448, 0.6741], ["Sc", 0.8087, 0.5156, 0.7068], ["O", 0.3883, 0.1985, 0.7339], ["Sc", 0.7534, 0.4314, 0.878], ["Sc", 0.2874, 0.8474, 0.7741], ["O", 0.3369, 0.1764, 0.9596], ["O", 0.7807, 0.9314, 0.8603], ["O", 0.177, 0.961, 0.6801], ["Sc", 0.6643, 0.1725, 0.6545], ["O", 0.9838, 0.9814, 0.6273], ["O", 0.8264, 0.6687, 0.6254], ["O", 0.9496, 0.1783, 0.6789], ["Sc", 0.9984, 0.8301, 0.9364], ["O", 0.3688, 0.9434, 0.8073], ["O", 0.3289, 0.6837, 0.6258], ["Sc", 0.8271, 0.8935, 0.7635], ["O", 0.3963, 0.8052, 0.9065], ["O", 0.8757, 0.7634, 0.7857], ["O", 0.5142, 0.6779, 0.6738], ["Sc", 0.001, 0.839, 0.6553], ["O", 0.5009, 0.4514, 0.783], ["Sc", 0.6487, 0.6552, 0.6458], ["O", 0.9851, 0.8745, 0.8533], ["O", 0.0408, 0.1756, 0.8588], ["Sc", 0.0154, 0.7281, 0.8695], ["O", 0.4985, 0.1308, 0.6795], ["Sc", 0.1712, 0.3185, 0.8838], ["Sc", 0.6713, 0.6955, 0.705], ["Sc", 0.9564, 0.3461, 0.707], ["O", 0.2772, 0.6784, 0.7177], ["O", 0.4339, 0.747, 0.8508], ["O", 0.8734, 0.5686, 0.8501], ["O", 0.832, 0.6704, 0.9607], ["Sc", 0.335, 0.5015, 0.9383], ["Sr", 0.1622, 0.1346, 0.7131], ["Sc", 0.3347, 0.01, 0.6511], ["O", 0.475, 0.5713, 0.7255], ["O", 0.6738, 0.8311, 0.9615], ["O", 0.1602, 0.8367, 0.6274], ["O", 0.8358, 0.1698, 0.6264], ["Sc", 0.5455, 0.1703, 0.7212], ["O", 0.1299, 0.4849, 0.6737], ["Sc", 0.9656, 0.997, 0.8814], ["Sr", 0.3272, 0.9725, 0.9244], ["Sc", 0.9934, 0.3394, 0.9365], ["O", 0.6532, 0.3795, 0.7303], ["O", 0.9576, 0.6652, 0.9097], ["O", 0.3318, 0.1625, 0.6264], ["Sc", 0.8351, 0.0076, 0.94], ["O", 0.6608, 0.8327, 0.6254], ["O", 0.7662, 0.1882, 0.7214], ["Sc", 0.3342, 0.3308, 0.6429], ["O", 0.4333, 0.9431, 0.7351], ["Sc", 0.4974, 0.4845, 0.8803], ["O", 0.1499, 0.8408, 0.9603], ["O", 0.9697, 0.518, 0.7293], ["Sc", 0.5973, 0.8523, 0.8795], ["O", 0.497, 0.4952, 0.6243], ["O", 0.1255, 0.0002, 0.9106], ["O", 0.2081, 0.7601, 0.865], ["Sc", 0.6751, 0.6691, 0.9346], ["O", 0.3351, 0.3364, 0.9111], ["Sc", 0.8157, 0.824, 0.8274], ["O", 0.485, 0.9771, 0.9616], ["O", 0.3269, 0.8292, 0.6703], ["Sc", 0.1539, 0.5585, 0.7494], ["Sc", 0.2871, 0.6449, 0.8818], ["O", 0.8244, 0.3627, 0.6753], ["O", 0.9903, 0.66, 0.6702], ["Sc", 0.9707, 0.704, 0.7576], ["Sc", 0.8318, 0.9992, 0.6481], ["O", 0.3553, 0.6966, 0.7713], ["Sr", 0.8226, 0.134, 0.8347], ["O", 0.6674, 0.9946, 0.6711], ["O", 0.357, 0.6603, 0.9616], ["O", 0.8391, 0.3519, 0.9149], ["Sc", 0.4916, 0.4032, 0.7449], ["O", 0.8342, 0.848, 0.9158], ["O", 0.0039, 0.0041, 0.9615], ["O", 0.0082, 0.17, 0.9154], ["O", 0.503, 0.5028, 0.9592], ["O", 0.6798, 0.3268, 0.6262], ["Sc", 0.3897, 0.8996, 0.8454], ["Sc", 0.5122, 0.3226, 0.9366], ["Sr", 0.4233, 0.5847, 0.8137], ["O", 0.6966, 0.5523, 0.6758], ["O", 0.1498, 0.8588, 0.7423], ["O", 0.766, 0.2744, 0.8629], ["Sc", 0.1674, 0.1598, 0.9384], ["Sc", 0.7955, 0.0366, 0.7094], ["O", 0.7907, 0.9517, 0.7989], ["Sr", 0.6821, 0.4808, 0.8149], ["O", 0.9987, 0.4959, 0.6254]]}, "definitions": "The barrier for holes is the channel's valence edge less the insulator's, and that for electrons is the insulator's conduction edge less the channel's. By our own rule, the glass's valence edge passes over one filled level for every 20 anions, which in oxides usually puts it 0.2 to 0.7 eV under the highest, and with nitrogen can put it further. Its conduction edge passes over up to as many empty levels that are spread over fewer than ten atoms.", "run_times": ["r²SCAN and HSE06 on the channel's crystal (4 atoms): 11 s on 16 vCPUs (Intel Xeon).", "melt, quench and vibrations of the glass with PET-MAD, 6 runs (103 atoms): 1,212 to 1,484 s each on 4 vCPUs (Intel Xeon).", "r²SCAN relaxation of the glass in the DFT code, 6 runs (103 atoms): 167 to 566 s each on 16 vCPUs (AMD EPYC, Intel Xeon).", "levels of the glass in the DFT code, once with HSE06 and twice with dielectric-dependent PBE0, 6 runs (103 atoms): 235 to 528 s each on 16 vCPUs (AMD EPYC, Intel Xeon).", "melt and quench of the insulator on the channel with PET-MAD, 10 runs (292 atoms): 839 to 3,001 s each on 16 vCPUs (AMD EPYC, Intel Xeon).", "r²SCAN relaxation of the stack in the DFT code, 10 runs (382 atoms): 381 to 1,283 s each on 16 vCPUs (AMD EPYC, Intel Xeon)."]}